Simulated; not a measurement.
{"formula": "Rb3V2Cl9", "space_group": "P6_3/mmc", "property": "magnetic ordering temperature, exchange couplings and magnons", "method": {"name": "r²SCAN+U+rVV10 (U = 1 eV on V) fit to collinear orders' energies, with a classical Monte Carlo", "program": "The DFT code and UppASD 6.0.2", "known_error": "On oxides and fluorides with a U it was mostly too low, and came within a quarter of the measured ordering temperature for 7 of 9 in our first test but only 1 of 11 in a second, where it gave 0.1 to 2 times the measured one, and it was far too high for a ferromagnetic iodide."}, "notes": ["These values belong to the calculated collinear order, which may well not be the real one, and another order would have others.", "The couplings are from the energies of collinear orders, with the relaxed crystal held. 8 runs were made, in cells of up to 56 atoms. The k-meshes have 8 to 32 points.", "The model leaves out anisotropy, which can hold a collinear order against a small gain.", "The Curie–Weiss temperature is much rougher than an ordering temperature, and can have the wrong sign where couplings compete.", "A coupling's neighbours are the number of such pairs that an atom of its first site has, on average.", "With the same couplings, quantum spins S would have mean-field and Curie–Weiss temperatures (S + 1)/S times as large as these classical ones.", "With a U the couplings and magnons may still be too strong. Classical spins order too low, which can hide that in the temperature.", "The remaining notes are on the crystal's structure and ground state.", "In our tests on five chlorides and bromides, the gap in r²SCAN with a U was up to 1.5 eV too narrow.", "r²SCAN+U+rVV10 can choose the wrong magnetic order, or give one to a crystal that really has none."], "caution": "Some of these results are doubtful; see the notes after them.", "values": {"curie_temperature_K": null, "mean_field_temperature_K": null, "curie_weiss_temperature_K": 0.75, "model_keeps_the_order": false, "magnon_bandwidth_meV": null, "mean_spins_with_what_they_induce_μB": {"V": 2.0}, "chief_couplings": [{"pair": "V–V", "distance_Å": 3.27, "neighbours": 1, "J_meV": 0.34}, {"pair": "V–V", "distance_Å": 6.79, "neighbours": 3, "J_meV": 0.15}, {"pair": "V–V", "distance_Å": 6.97, "neighbours": 6, "J_meV": -0.1}]}, "structure": {"cell": {"a": 6.968, "c": 17.472}, "sites": [["Rb", "2b", 0, 0, 0.25], ["Rb", "4f", "1/3", "2/3", 0.0755], ["V", "4f", "1/3", "2/3", 0.6564], ["Cl", "6h", 0.51, 0.02, 0.25], ["Cl", "12k", 0.1705, 0.341, 0.5883]], "relaxed_in": "r²SCAN+U+rVV10 (U = 1 eV on V)", "starting_structure": "a guess, made by putting other elements into another crystal's structure, and relaxing or resizing it with learned potentials"}, "ground_state": {"method": "r²SCAN+U+rVV10", "program": "dft", "energy_above_hull_meV_per_atom": 0, "magnetic_order": "ferromagnetic", "kind_of_order_is_decided_in_this_method": false}, "notes_on_the_results": {"notes": ["They are fitted to E = −Σ J e·e over pairs of unit vectors, so a positive J favours parallel spins. There are 3 couplings, out to 7.0 Å, which take in those of longer bonds. The fit misses the energies by 0.02 meV per spin, where those energies span 0.86 meV per spin. One of the orders lies 0.07 meV per spin below the calculated order.", "All of one atom's couplings add up to: V +0.20 meV.", "Cooled in UppASD, the model ends in a spiral with a period of about 12 Å, 0.25 meV per spin below this order. That gain is 71.8% of the cooled state's energy. In that state the V–V pairs at 6.79 Å that are parallel in this order have a mean cosine of +0.26, and the V–V pairs at 6.97 Å that are parallel in this order have a mean cosine of −0.40.", "In a classical Monte Carlo (UppASD) the cooled state orders at 0.71 K, against 2.7 K in mean field. Since that state isn't the collinear order that was calculated, neither of its temperatures is given as a value.", "The remaining notes are on the crystal's structure and ground state.", "The magnetic order is undecided, since the lowest states are too close to rank with confidence.", "The gap depends on the order: in r²SCAN+U+rVV10 and on the same k-points, another state, with opposed spins and no net moment, has a gap that is 0.20 eV wider."]}, "run_times": {"this_property": ["r²SCAN+U+rVV10 single point, 8 runs (spin-polarised): from 16 s (28 atoms, 32 k-points) to 40 s (56 atoms, 8 k-points) on 16 vCPUs (Intel Xeon), summing to 3.8 min.", "UppASD, classical Heisenberg Monte Carlo temperature scan with the model's ground state (4 spins and 20 couplings per cell, supercells of some thousands of spins): 22 s on 16 vCPUs (AMD EPYC).", "Together these used 66 vCPU-minutes."]}}